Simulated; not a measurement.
{"formula": "Y2ScGaO", "space_group": "P4/mmm", "property": "optical response and colour of a metal", "method": {"name": "r²SCAN", "program": "dft", "known_error": "In our tests on 21 metals, its reflectance near 633 nm missed the measured one by 4 percentage points in the median, but by 19 to 28 in copper, TiN and AuAl₂, and in an earlier test by 38 in VN."}, "notes": ["The spectrum is that of independent particles, without local fields or spin–orbit coupling. The free electrons' damping isn't calculated, but taken as 0.1 eV. The transitions between bands are smeared by 0.1 eV, and their lifetimes, which would smooth peaks and dips, are left out.", "A reflectance is a flat surface's at normal incidence, and the colour is that of its mirror reflection in daylight. They and ε are means over polarisations. The film is free-standing and has that mean ε, and the sunlight is AM1.5G. The sphere is far smaller than the wavelength, and a value for a range is a mean over photon energy.", "The lowest plasmon is taken as the first energy at which ε₁ rises through zero with an ε₂ under 2, or under 5 if that zero is sharp. The strongest peak of energy loss can lie far higher. Over 8 eV ε₁ often grazes zero, so the plasmon can be many eV wide, and another zero could have counted. Its energy hasn't been tested against measurement."], "structure": {"cell": {"a": 4.719, "c": 4.326}, "sites": [["Y", "2e", 0, 0.5, 0.5], ["Sc", "1a", 0, 0, 0], ["Ga", "1c", 0.5, 0.5, 0], ["O", "1b", 0, 0, 0.5]], "relaxed_in": "r²SCAN", "starting_structure": "a calculated one from the Alexandria database"}, "values": {"unscreened_plasma_energy_of_free_electrons_eV": 3.74, "least_unscreened_plasma_energy_over_polarisations_eV": 3.68, "polarisation_of_plasmon_and_onset": "none, as they are those of the mean ε", "lowest_plasmon_eV": 9.09, "interband_onset_eV": null, "reflectance_percent": {"450 nm": 52, "550 nm": 58, "633 nm": 60, "650 nm": 59}, "permittivity_at_633_nm": {"ε1": -2.1, "ε2": 26}, "interband_ε2": {"0.5 eV": 1.4, "0.75 eV": 9.0, "1 eV": 19, "1.25 eV": 23, "1.5 eV": 25, "2 eV": 25, "3 eV": 9.8, "5 eV": 6.6}, "plasmonic_quality_−ε1/ε2_at_633_nm": 0.08, "colour_CIELAB": {"L*": 81, "a*": 1, "b*": 6, "C*": 6}, "sunlight_absorbed_by_an_opaque_piece_percent": 46, "daylight_through_a_10_nm_film_percent": 24, "width_of_hyperbolic_range_eV": 0.0, "absorption_of_a_small_sphere_in_water_um2_per_um3": {"400 to 700 nm": 19, "700 to 1350 nm": 4.2}, "mean_interband_ε2_from_800_to_2500_nm": 16}, "ground_state": {"method": "r²SCAN", "program": "dft", "energy_above_hull_meV_per_atom": 109, "magnetic_order": "none"}, "notes_on_the_results": {"notes": ["The free electrons' plasma energy is 3.74 eV (3.8 across c and 3.7 along c). The mean ε₁ first rises through zero at 0.66 eV, but with an ε₂ of 8.7 that is too damped to count as a plasmon. The lowest zero that is sharp, or has little loss, is the plasmon at 9.09 eV.", "Up to 8 eV, the mean ε₂ of the transitions between bands has a local peak of 28 at 1.8 eV. It is already over 1 at 0.3 eV, the lowest energy that is looked at, so no onset is given. A clear window, in which it stays under 1 just above the plasmon, is looked for only where the plasmon lies under 5 eV.", "Between 0.5 and 5 eV, a small sphere of it in water absorbs with its most prominent peak at 3.48 eV, where its cross-section for each volume is 44 μm² per μm³ and ε is −1.1 + 5.9i for the polarisation that absorbs most. By 5 eV that cross-section has risen further, to 73. The sphere's plasmon needs ε₁ near −3.5 and a small ε₂.", "From 4.29 eV to 5.90 eV, ε₁ is negative for one polarisation and positive for another, and that is the widest of several such stretches. But to count as hyperbolic it has to be larger in size than ε₂ in both, and no such range is 0.05 eV wide. Within that stretch it comes nearest at 5.64 eV, where ε is −1.8 + 5.1i across c and 1.9 + 6.6i along c."]}, "run_times": {"this_property": ["r²SCAN single point with independent-particle optics (5 atoms, 588 k-points, 294-point k-mesh for the optics, 71 bands, k·p interpolation between the k-points): 54 s on 4 vCPUs (Intel Xeon)."]}}